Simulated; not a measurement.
{"property": "XPS core-level shifts at a defect", "host": "bixbyite Sc₂O₃", "formula": "Sc2O3", "space_group": "Ia-3", "defect": "a vacancy of O next to an interstitial H", "symbol": "v_O–H_i(+1)", "charge": 1, "series": ["Core-level shifts of the host's atoms around an interstitial guest next to a vacancy of O in bixbyite Sc₂O₃"], "method": "Every value is calculated by DFT, and not measured, in the plane-wave PAW program VASP 6.6.1. The cell has 160 sites, on a lattice from r²SCAN in our DFT code, with one mean-value k-point, a cutoff of 410 eV and the PAW files H, O and Sc_sv. The start is the lowest state of this charge in an earlier search of many sites, shapes and spins, in r²SCAN and HSE06. Its relaxation is in the meta-GGA r²SCAN, as a closed shell. That state's bonds, charges and core levels are used to choose at most three atoms, within 5.5 Å of the defect. On that structure, r²SCAN, the screened hybrid HSE06 and the GGA PBEsol give each one's binding energy as the difference of two total energies (ΔSCF), without and with a whole core hole. Its electron leaves the cell, the valence electrons relax, and the atoms and the other core electrons are held. The hole has no spin, and there is no spin–orbit coupling. Such an energy holds a constant of the PAW file, so only its shift is given, from a reference in the same supercell. Our own code aligns each cell with the perfect one by its far atoms' core levels, and takes out the potential of a charged defect's images, as Kumagai and Oba's point charges (Phys. Rev. B 89, 195205) in the crystal's calculated static permittivity. Bader charges are from critic2, with the smooth valence density summed in the whole density's basins, so they can differ from all-electron ones. The warm-ups start from neutral atoms' density, which in a charged cell draws a harmless warning from VASP's mixer (BRMIX).", "definitions": "A positive shift is to a higher binding energy. It's that between two peaks of one sample, with one Fermi level, in the limit of few defects. A defect that moves the Fermi level also moves all the peaks together, which isn't counted. A charged defect's own potential is counted, with no screening by free carriers or by a nearby defect of the other sign. The initial-state part is from the Kohn–Sham core level in the ground state, and the screening part is the rest, which is negative where the electrons screen the hole better than at the reference. The final state is the one that an SCF with a closed shell reached, and there are no satellites, widths or intensities. Few atoms lie beside a dilute defect, so a shift doesn't show that its peak could be seen. A small v is a vacancy.", "lab_check": "This method missed its lab check, whose mark was a mean miss of 25%. On 36 shifts of a host's atom with one or two known bonds changed, r²SCAN's mean miss was 0.63 eV, or 56% of the measured shifts' mean size (59% in HSE06 and 52% in PBEsol). Of the 34 that were measured at 0.3 eV or more, it gave 33 the right sign and 1 almost no shift, but it gave the smaller shift of Si–H in silicon the wrong sign. All are lines of O, C, Si, Ge or As, so no metal's line was checked, and none was measured at a lone defect in a bulk crystal. They are of the same bond at a surface, at an interface or in a film, where its strain, screening and charge differ. Our shift was too large in 13 of the 14 where our defect was charged (mostly O–H), and too small in 15 of the 22 where it was neutral. On 6 shifts between two forms of a guest, mostly in heavily doped or implanted samples, r²SCAN's mean miss was 2.55 eV (89%), with every sign right. Most of that miss is from two shifts in SiO₂ between forms of opposite charge, which it made about 2.5 times too large.", "known_error": "In our tests in r²SCAN, a cell about twice as large moved 35 shifts at 16 charged defects by a mean 0.02 eV (1.5% of their mean size) and at most 0.08, and 12 shifts at 6 neutral ones by a mean 0.04 eV (6%) and at most 0.15, at a deep defect in silicon. A cutoff of 600 eV with harder PAW files for the light elements moved 20 shifts by a mean 0.01 eV (0.7%). Like atoms' core levels in the perfect cells differ by up to 0.04 eV, and mostly by under 0.01, so a shift of under 0.1 eV means little. Searching 61 defects again, with three times the random moves, found a lower state at 7 of their 183 stable charges (4%).", "notes": ["The H fills the vacancy, so this is simply H on that site.", "H has no core level."], "lines": [{"line": "Sc 2p", "atom": "Sc2", "which": "the Sc whose bonds the defect changes most, or one of several such, which is on or near a site of its own, 2.2 Å from the nearest part of the defect", "neighbours_in_r²SCAN": "5 O at 2.04 to 2.14 Å and 1 H at 2.17 Å", "Bader_charge_in_r²SCAN_e": 2.03, "against": "the line of Sc on the same kind of site in the perfect crystal", "shift_eV": {"r²SCAN": 0.26, "HSE06": 0.28, "PBEsol": 0.23}, "shift_from_the_mean_line_of_all_its_sites_eV": {"r²SCAN": 0.24, "HSE06": 0.25, "PBEsol": 0.21}, "agreement_between_methods": "The three methods agree on the sign. They span 0.05 eV, or 19% of their mean size.", "parts_in_r²SCAN_eV": {"initial_state": 0.35, "screening": -0.09}, "alignment_and_images_included_in_r²SCAN_eV": 0.17, "reference_sites_in_r²SCAN": [{"share": 0.25, "neighbours": "6 O at 2.12 Å", "Bader_charge_e": 2.08, "shift_from_the_mean_eV": 0.07}, {"is_this_atom's": true, "share": 0.75, "neighbours": "6 O at 2.08 to 2.16 Å", "Bader_charge_e": 2.07, "shift_from_the_mean_eV": -0.02}]}, {"line": "O 1s", "atom": "O19", "which": "of the O at and around the defect, the one with the largest initial-state shift, which is on or near a site of its own, 4.2 Å from the nearest part of the defect", "neighbours_in_r²SCAN": "4 Sc at 2.02 to 2.18 Å", "Bader_charge_in_r²SCAN_e": -1.36, "against": "the line of O in the perfect crystal", "shift_eV": {"r²SCAN": 0.39, "HSE06": 0.4, "PBEsol": 0.38}, "agreement_between_methods": "The three methods agree on the sign. They span 0.02 eV, or 5% of their mean size.", "parts_in_r²SCAN_eV": {"initial_state": 0.38, "screening": 0.01}, "alignment_and_images_included_in_r²SCAN_eV": 0.16, "reference_sites_in_r²SCAN": [{"neighbours": "4 Sc at 2.08 to 2.16 Å", "Bader_charge_e": -1.38}]}], "structure_in_r²SCAN": {"shape": "One H lies on a 4-fold site of O, with 4 Sc at 2.17 to 2.26 Å.", "largest_force_eV_per_Å": 0.02, "triplet_above_the_closed_shell_at_this_structure_and_k_point_eV": 4.55, "nearest_and_most_shifted_atoms": {"columns": "atom, x, y and z (Å from the defect's middle), Bader charge (e), and initial-state shift (eV; O 1s and Sc 2p) from its own site in the perfect crystal, or for one of the defect's own atoms from its reference", "rows": ["H1 -0.005 0.003 0.006 -0.70 –", "Sc2 -0.976 1.112 -1.586 +2.03 +0.35", "Sc3 -0.971 -1.474 1.350 +2.05 +0.30", "Sc4 1.612 0.737 1.354 +2.04 +0.34", "Sc5 1.221 -1.450 -1.211 +2.04 +0.27", "O6 0.462 -0.099 -2.602 -1.39 +0.37", "O7 2.630 -0.435 -0.087 -1.39 +0.37", "O8 0.368 -0.458 2.606 -1.39 +0.36", "O9 0.458 -2.635 0.341 -1.39 +0.34", "O10 -1.831 2.086 -0.008 -1.39 +0.36", "O11 0.469 2.226 2.218 -1.38 +0.25", "O12 -2.218 -0.450 -2.233 -1.38 +0.25", "O13 -2.317 -0.123 2.215 -1.38 +0.26", "O14 -2.218 -2.320 -0.100 -1.38 +0.26", "O15 0.350 2.593 -2.242 -1.38 +0.23", "O16 2.595 2.241 0.352 -1.38 +0.24", "O17 3.064 0.005 2.583 -1.37 +0.34", "O18 -2.321 2.232 -2.703 -1.37 +0.34", "O19 -1.876 -2.802 2.579 -1.36 +0.38"]}, "primitive_cell_Å": ["4.9169 4.9169 4.9169", "4.9169 -4.9169 -4.9169", "-4.9169 4.9169 -4.9169"], "supercell_matrix": [[1, 2, 1], [-2, -1, -1], [-1, 0, 1]], "nearest_image_Å": 13.9}, "run_times": ["r²SCAN relaxation in VASP, with core levels and a triplet's single point (160 atoms): 1,604 s on 16 vCPUs (Intel Xeon).", "r²SCAN relaxation of the perfect cell in VASP, with core levels (160 atoms): 527 s on 16 vCPUs (AMD EPYC).", "r²SCAN single point in VASP, and its Bader charges in critic2, 2 runs (160 atoms): 238 to 280 s each on 16 vCPUs (AMD EPYC, Intel Xeon).", "r²SCAN single points without a core hole and with each, in VASP, from a semilocal warm-up, 3 runs (160 atoms): 602 to 1,515 s each on 16 vCPUs (AMD EPYC).", "HSE06 single point without a core hole, in VASP, from a semilocal warm-up, 2 runs (160 atoms): 1,811 to 1,832 s each on 16 vCPUs (AMD EPYC, Intel Xeon).", "HSE06 single point with a core hole, in VASP, from a semilocal warm-up, 5 runs (160 atoms): 1,684 to 2,953 s each on 16 vCPUs (AMD EPYC).", "PBEsol single points without a core hole and with each, in VASP, from a semilocal warm-up, 3 runs (160 atoms): 610 to 1,857 s each on 16 vCPUs (AMD EPYC).", "PBEsol single point without a core hole, in VASP, from a semilocal warm-up (160 atoms): 157 s on 16 vCPUs (AMD EPYC)."]}